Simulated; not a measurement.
{"formula": "PbHg3F8", "space_group": "Pm-3m", "property": "relaxed structure and formation energy", "method": {"name": "r²SCAN", "program": "dft", "known_error": "On oxides and halides in our tests, it missed measured formation enthalpies by 0.07 eV per atom and volumes by 1% on average. Its competing phases and elements may have used any of our builds. Put on one zero, their energies agreed within 0.13 meV per atom in nine of ten, but about one magnetic run in fifty ended in another state."}, "notes": ["A learned potential took the relaxation's first steps, and DFT finished it. No distortion of lower symmetry was looked for, except any that an order of spins or orbitals brings, so the crystal may be unstable against one.", "The values with spin–orbit coupling rest on a further run, with no atom moved. All the others leave it out. In our tests on four compounds of Pb, formation energies lay 0.12 eV per atom below measured enthalpies on average without the coupling, and 0.03 below with it.", "The hull is built from a list of measured and predicted phases of these elements, in the same method. Most of those were relaxed by a learned potential and then loosely by DFT, which in a few left the potential's cell as it was.", "Without spin–orbit coupling, which lowers free atoms of Tl, Pb, Bi and Po, the cohesive energy is too high.", "The formation energy is relative to fcc Pb, solid Hg and F₂ molecules.", "Our list of phases has no other structure of this formula, so none was compared.", "Without spin–orbit coupling, the gap in r²SCAN of a halide of Tl or Pb is typically about 10% too narrow."], "values": {"formation_energy_eV_per_atom": -1.854, "energy_above_hull_meV_per_atom": 1, "cohesive_energy_eV_per_atom": 2.79, "band_gap_eV": 2.03, "gap_is_direct": false, "least_direct_gap_eV": 2.82, "density_g_per_cm3": 8.94, "volume_Å3_per_atom": 14.88, "magnetic_order": "none", "formation_energy_with_spin_orbit_eV_per_atom": -1.805, "band_gap_with_spin_orbit_eV": 2.03, "least_direct_gap_with_spin_orbit_eV": 2.78, "dimensions_of_bonding": 3, "is_polar": false, "nearest_neighbours_Å": {"Hg–F": 2.42, "Pb–F": 2.49}, "neighbours": {"Pb": "8 F at 2.49 Å [PbF₈ cube]", "Hg": "8 F at 2.42 Å [HgF₈ cube]", "F": "3 Hg at 2.42 Å and 1 Pb at 2.49 Å"}, "shortest_distances_of_other_pairs_Å": {"Pb–Hg": 3.98, "Hg–Hg": 3.98}, "lowest_mixture_of_other_formulas": [{"formula": "PbHg4F10", "space_group": "I4/m", "share_of_atoms": 0.893, "formation_energy_eV_per_atom": -1.808, "structure_is_by_analogy": true}, {"formula": "Pb2HgF6", "space_group": "P-3", "share_of_atoms": 0.107, "formation_energy_eV_per_atom": -2.248, "structure_is_from": "our own calculations"}], "energy_above_that_mixture_meV_per_atom": 1}, "structure": {"cell": {"a": 5.631}, "sites": [["Pb", "1a", 0, 0, 0], ["Hg", "3c", 0, 0.5, 0.5], ["F", "8g", 0.2556, 0.2556, 0.2556]], "relaxed_in": "r²SCAN", "before_relaxation": {"source": "a guess, made by putting other elements into another crystal's structure, and relaxing or resizing it with learned potentials", "space_group": "Pm-3m", "cell": {"a": 5.633}, "sites": [["Pb", "1a", 0, 0, 0], ["Hg", "3c", 0, 0.5, 0.5], ["F", "8g", 0.256, 0.256, 0.256]]}}, "notes_on_the_results": {"notes": ["Through its 8 F, Pb shares edges with 12 Hg. Through its 8 F, Hg shares edges with 4 Pb and 8 Hg.", "The relaxed crystal is itself among the listed phases, one built by analogy with a form of Hg₃CdF₈.", "No moments survive from a start with parallel spins.", "The band gap is indirect, from R to Γ. The least direct gap lies at X."]}, "run_times": {"relaxation_and_ground_state": ["The learned potential PET-MAD, first guess at the structure, which DFT may not use (12 atoms): 13 s on 4 vCPUs (AMD EPYC).", "r²SCAN single point, 2 runs (12 atoms): 5 s (32 k-points) and 6 s (54 k-points, spin-polarised) on 4 vCPUs (AMD EPYC).", "r²SCAN relaxation, 2 runs (12 atoms): 6 s (54 k-points, 5 steps) and 7 s (256 k-points, 2 steps) on 4 vCPUs (AMD EPYC).", "r²SCAN single point with band energies, 3 runs (12 atoms, 54 k-points): from 5 s (bands at 7 k-points) to 6 s (bands at 22 k-points) on 4 vCPUs (AMD EPYC), summing to 17 s.", "r²SCAN+SOC single point with band energies (12 atoms, 32 k-points, bands at 10 k-points): 12 s on 4 vCPUs (AMD EPYC).", "Together these used 4.4 vCPU-minutes."]}}